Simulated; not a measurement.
{"formula": "Sc2MoO6", "space_group": "P4_2/mnm", "property": "Seebeck coefficient against doping and temperature", "of": {"carriers": "holes"}, "method": {"name": "Boltzmann equation at a constant relaxation time, on r²SCAN's bands with spin–orbit coupling", "program": "The DFT code and BoltzTraP2 26.3.1", "known_error": "In our only tests with gaps over 1 eV in r²SCAN, on three oxides and TiCoSb, whose gaps reach 2.2 eV, it fell short of all 14 measured coefficients, typically by a third. Our checks add no k-points between the lines that a note describes, so a value can occasionally be off by several times what they show, above all where many bands cross near an edge, as in a supercell."}, "notes": ["Each mass is that of one parabolic band with as many holes and the same conductivity or Seebeck coefficient.", "The values without an axis are for grains of all orientations side by side.", "While one sign of carrier conducts, the coefficient depends on how the relaxation time changes with energy, and not on its length. The second set of values has scattering in proportion to the density of states, which in doped crystals missed measurements by more, nearly always falling short, and sometimes had the wrong sign.", "The highest power factor is sought among the dopings of 10¹⁷ to 10²¹ per cm³ that give the coefficient the carriers' own sign, and leave the Fermi level within 0.5 eV of the gap.", "Doping only moves the Fermi level in the static crystal's bands, which is crude at 10²¹ per cm³. Phonon drag and polarons are left out, and whether the crystal can be so doped or so heated isn't calculated.", "The remaining notes are on the crystal's structure and ground state.", "The gap in r²SCAN is typically 20 to 30% too narrow, by our tests."], "values": {"net_doping_per_cm3": [1e+18, 1e+19, 1e+20, 1e+21], "seebeck_coefficient_microvolt_per_K": {"300 K": [593, 395, 204, 61], "600 K": [680, 482, 286, 112], "900 K": [730, 532, 335, 150]}, "seebeck_coefficient_with_scattering_by_density_of_states_microvolt_per_K": {"300 K": [551, 354, 167, 37], "600 K": [634, 436, 241, 71], "900 K": [679, 481, 284, 100]}, "seebeck_coefficient_by_axis_microvolt_per_K": {"a": {"300 K": [592, 394, 203, 61], "600 K": [679, 480, 285, 112], "900 K": [731, 532, 336, 153]}, "c": {"300 K": [null, null, 207, null], "600 K": [682, 484, 288, 112], "900 K": [728, 530, 332, 143]}}, "conductivity_over_relaxation_time_1e18_per_ohm_m_s": {"300 K": [0.013, 0.13, 1.3, 13], "600 K": [0.013, 0.13, 1.3, 12], "900 K": [0.012, 0.12, 1.2, 11]}, "conductivity_over_relaxation_time_by_axis_1e18_per_ohm_m_s": {"a": {"300 K": [0.014, 0.14, 1.4, 13], "600 K": [0.014, 0.14, 1.4, 13], "900 K": [0.013, 0.13, 1.3, 12]}, "c": {"300 K": [null, null, 1.1, 12], "600 K": [0.011, 0.11, 1.1, 11], "900 K": [0.011, 0.11, 1.1, 10]}}, "fermi_level_below_the_valence_band_top_eV": {"300 K": [-0.11, -0.05, 0.02, 0.16], "600 K": [-0.28, -0.16, -0.03, 0.15], "900 K": [-0.47, -0.29, -0.11, 0.12]}, "conductivity_mass_in_electron_masses": {"300 K": [2.1, 2.1, 2.1, 2.2], "600 K": [2.2, 2.2, 2.2, 2.3], "900 K": [2.3, 2.3, 2.3, 2.5]}, "seebeck_mass_in_electron_masses": {"300 K": [2.2, 2.2, 2.1, 2.1], "600 K": [2.1, 2.1, 2.1, 2.1], "900 K": [2.1, 2.1, 2.1, 2.0]}, "highest_power_factor_over_relaxation_time_1e10_W_per_m_K2_s": {"300 K": 6.2, "600 K": 16, "900 K": 26}, "doping_at_that_power_factor_per_cm3": {"300 K": 3e+20, "600 K": 6e+20, "900 K": 9e+20}, "seebeck_coefficient_at_that_power_factor_microvolt_per_K": {"300 K": 137, "600 K": 145, "900 K": 158}, "gap_of_these_bands_eV": 2.11}, "structure": {"cell": {"a": 4.752, "c": 9.309}, "sites": [["Sc", "4e", 0, 0, 0.3333], ["Mo", "2a", 0, 0, 0], ["O", "4f", 0.2875, 0.2875, 0], ["O", "8j", 0.3101, 0.3101, 0.3472]], "relaxed_in": "r²SCAN", "starting_structure": "a calculated one from the Alexandria database"}, "ground_state": {"method": "r²SCAN", "program": "dft", "energy_above_hull_meV_per_atom": 50, "magnetic_order": "none"}, "notes_on_the_results": {"notes": ["The bands have a gap of 2.11 eV, against a gap of 2.13 eV without spin–orbit coupling.", "Within 0.3 eV of their top, the valence bands have maxima at Γ (one valley).", "The sums count the calculated bands' states within 1.2 eV of the band edges, with BoltzTraP2's limit on the Fermi function's argument (fd._FD_XMAX) set to 60. For the second set, our script finds the mean squared velocity at each energy in bins of 0.005 meV, on up to eight randomly shifted k-meshes.", "BoltzTraP2 interpolated the bands from 214 k-points that symmetry leaves distinct, and misses further points near the edges by about 1 meV. The crystal's lattice planes lie up to 9.3 Å apart, so each k-point near a band edge was put on a line of 12 across the zone, at right angles to those planes. As a check, the sums were repeated with lines of half as many, and with a Fourier series that is smoother from one line to the next, each time with other random shifts. That changes the given tables of Seebeck coefficients and conductivities by 5% or less, with a coefficient's size taken as at least 86 μV/K and at most 500. Any that it changes by over 5%, or doesn't give, is null, as is an axis's coefficient wherever its conductivity is. So is any mass or power factor that rests on one, or itself changes by over 10%, or whose best doping isn't settled."]}, "run_times": {"this_property": ["r²SCAN+SOC single point with band energies, 2 runs (18 atoms, 75 k-points): 24 s (bands at 8 k-points) and 64 s (bands at 30 k-points) on 4 vCPUs (Intel Xeon).", "r²SCAN+SOC single point with band energies, 2 runs (18 atoms, 75 k-points): 21 s (bands at 51 k-points) and 40 s (bands at 155 k-points) on 16 vCPUs.", "BoltzTraP2, band interpolation and Boltzmann transport, 3 runs (18 atoms, 13 bands): from 11 s (214 irreducible k-points) to 14 s (130 irreducible k-points) on 4 vCPUs (AMD EPYC), summing to 37 s.", "BoltzTraP2, band interpolation and search for valleys (18 atoms, 13 bands, 65 irreducible k-points): 3 s on 4 vCPUs (Intel Xeon).", "Together these used 25 vCPU-minutes."]}}